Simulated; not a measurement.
{"film": "amorphous InGaZnO₄ (cooled at 270 K/ps)", "defect": "one added H", "method": "Plane-wave PAW DFT in VASP 6.6.1, with the potentials In_d, Ga_d_GW, Zn, O and H, at 450 eV, in a periodic amorphous cell of about 72 metal atoms, made self-consistent at the one k-point (¼, ¼, ¼). Each run begins with a rough one in PBEsol, which in a charged cell gives a BRMIX warning, as it starts from neutral atoms. Every run is a single point at a structure that r²SCAN relaxed in our DFT code, in a cell that a learned potential had quenched. A defect's structure is a minimum from a search about one site. It needn't be the lowest there, nor its charge the stable one. The cell has one defect for about 100 O, and a uniform background cancels any charge. Its O are matched to the perfect film's by the least movement, which also names any vacant site, and a distance from the defect is from the nearest of that site and its H. r²SCAN and LAK are meta-GGAs, and HSE06 is a screened hybrid. A shift is a core electron's binding energy, as XPS sees it, less its element's mean in the perfect cell. An initial-state shift has no hole, and is that of the depth of r²SCAN's 1s level, for the metals too. A shift with the hole comes from the cost in total energy of taking an electron from one atom's O 1s, In 3d, Ga 2p or Zn 2p shell and out of the cell, while the valence electrons relax, without spin, and the atoms and the other core electrons are held. That cost less the 1s level's depth is set against its mean over eight O, or two atoms of that metal, drawn at random from the perfect cell, and the difference is added to the initial-state shift. A defect's cell is aligned with the perfect one on the levels of the half of the atoms that lie furthest from the defect. The atoms described are any hydroxyl's O, the nearest metal to any H on metal and, where electrons are trapped, the nearby metal or pair of metals whose spheres gain most s electrons in r²SCAN. Beside an H, those must also match the metals that hold the electrons in our DFT code. If that leaves no O or no metal, the most changed one is added, which is that within 4 Å whose 1s level the defect moves most, up or down. In, Ga and Zn count as bonded to O within 2.65, 2.35 and 2.5 Å, and to H within 2.45, 2.2 and 2.25, and H to O within 1.3.", "film's_making": "The film is modelled by 8 cubic, periodic and stoichiometric cells of 168 atoms, with no surface and no hydrogen of their own. A learned potential cooled each from a melt, at 270 K/ps from 1,900 to 700 K, at no pressure. r²SCAN relaxed the cells to zero pressure, though a cube keeps a shear stress of about 1 GPa, and aged them: it put a vacancy (neutral, and +2) or a proton at each O, or a hydride beside each metal atom, relaxed, undid that and relaxed again, and kept any form that was over 0.04 eV lower with no O–O or metal–metal bond. A wider search can still find lower ones. A sputtered or ALD film isn't made so, and its structure may differ.", "known_errors": "An initial-state shift can have the wrong sign beside a defect: in our first 450 or so defects, r²SCAN's hole added 0.4 to 1.0 eV at a hydroxyl, and took 0.3 to 1.0 eV from a metal with trapped electrons, 0.2 ± 0.1 from a hydride's metal and 0.1 ± 0.2 from an O beside a vacancy. Beside a charged defect that was alone, with no free carriers, the shifts would be roughly 0.2 eV higher for each positive charge and lower for each negative one, which can be 100% of them, and that isn't added. The few drawn atoms leave the zero of the shifts with a hole unsure by about 0.04 eV, or 8% of a shift of 0.5 eV. In five defects' cells, a cutoff of 600 eV or four k-points moved r²SCAN's shifts by at most 0.01 eV, or 2% of their mean size. Between gases, such shifts were within about 5% of those of PySCF with all electrons, though each metal had only two or three gases. No larger cell was tried, and no second code has repeated a film.", "lab_check": "Against hydroxyls' measured O 1s shifts in eight crystalline hydroxides and oxyhydroxides, r²SCAN's were 14% (0.16 eV) off on average, mostly too small, which passes our bar of 25%. LAK's and HSE06's were 12% off. In amorphous InGaZnO₄, ZnGa₂O₄ and ZnAl₂O₄, seven separations of O 1s from a metal's line, less the same in that metal's own oxide, were 92% (0.23 eV) off in r²SCAN, which misses that bar, though the sources themselves scatter by 0.1 to 0.3 eV. The shifts of metal–metal bonds in GaSe and InSe had the right sign and were 33% too small, but are too few for a test. No shift at a vacancy or a hydride was checked.", "series": "XPS shifts: added H atoms in amorphous InGaZnO₄ (cooled at 270 K/ps)", "cell": {"name": "cell 4, site 136", "atoms_with_no_defect": "In24 Ga24 Zn24 O96", "side_Å": 12.87, "film's_density_g/cm³": 5.75}, "charge": "+1", "hydrogen_is": "a hydroxyl", "atoms_within_4_Å_of_the_defect_or_described_below,_by_their_numbers_in_this_cell,_xyz_in_Å": "H 168: 0.00 0.00 0.00; O 142: 0.05 0.68 -0.68; Ga 28: 1.66 1.55 -0.97; O 131: 0.26 -2.31 0.89; O 128: -2.54 0.40 0.41; In 20: -1.90 1.66 -1.01; Zn 50: -1.32 -1.89 1.87; In 8: -0.02 -3.03 -1.17; O 77: 0.46 -1.78 -2.68; O 146: 2.67 1.88 0.53; O 110: -0.73 1.99 2.59; O 155: -2.38 -1.33 -2.01; O 136: 2.74 0.50 -2.09; Ga 43: -3.41 -1.08 -0.43; O 116: -1.41 -0.58 3.31; In 3: -0.98 -0.56 -3.50; O 130: 1.03 2.88 -2.05; O 164: 3.43 -0.96 0.99; Zn 66: 2.62 -2.60 0.30; In 14: -2.64 0.96 2.43; Zn 63: 2.28 -1.37 -2.73; O 111: -1.72 1.39 -3.11; O 125: -3.12 -2.00 1.25; O 117: -1.61 3.56 -0.18", "about_this_form": ["The perfect film here is a lower form of the cell, to which the search for this defect led, though the drawn atoms are the first form's."], "atoms": [{"line": "O 1s of atom 142", "is": "a hydroxyl's O", "neighbours_(and_how_many_O_each_metal_has)": "Ga at 1.85 Å (4 O), In at 2.21 Å (5 O); H at 0.967 Å", "from_the_defect_Å": 0.97, "in_the_perfect_film": "Ga at 1.82 Å (4 O), In at 2.10 Å (5 O), In at 2.45 Å (6 O)", "moved_from_there_Å": 0.63, "initial-state_shift_in_r²SCAN_eV": 1.1, "of_which_the_change_from_the_perfect_film_eV": 1.7, "shift_with_the_hole_eV": {"r²SCAN": 2.11, "LAK": 2.27, "HSE06": 2.16}}, {"line": "Ga 2p of atom 28", "is": "the most changed metal within 4 Å", "neighbours": "O at 1.83, 1.84, 1.85 and 1.87 Å; nearest metal Zn at 3.01 Å", "from_the_defect_Å": 2.47, "in_the_perfect_film": "O at 1.82, 1.83, 1.87 and 1.90 Å; nearest metal Zn at 3.05 Å", "moved_from_there_Å": 0.34, "initial-state_shift_in_r²SCAN_eV": 0.24, "of_which_the_change_from_the_perfect_film_eV": 0.68, "shift_with_the_hole_eV": {"r²SCAN": 0.28, "LAK": 0.26, "HSE06": 0.28}}], "other_atoms_within_4_Å": {"columns": "the atom (and its neighbours), its distance from the defect in Å, its initial-state shift in r²SCAN, and the change in that from the perfect film, in eV", "rows": ["O 131 (InZn3, was InZn2) 2.49 0.01 -0.01", "O 128 (In2Ga) 2.60 -0.08 0.11", "In 20 (5 O) 2.72 0.18 0.21", "Zn 50 (3 O) 2.97 0.35 -0.07", "In 8 (5 O) 3.24 -0.03 -0.03", "O 77 (In2Zn) 3.25 -0.02 0.18", "O 146 (InGa2Zn, was InGaZn) 3.31 0.38 0.71", "O 110 (In3, was In3Zn) 3.34 -0.01 -0.31", "O 155 (In2Ga, was In3Ga) 3.39 -0.31 -0.12", "O 136 (InGaZn2) 3.48 0.36 0.15", "Ga 43 (5 O) 3.61 -0.13 -0.13", "O 116 (In2Zn2) 3.65 0.12 -0.17", "In 3 (5 O, was 6 O) 3.68 0.19 0.23", "O 130 (Ga2Zn) 3.69 0.28 0.28", "O 164 (In2Zn2) 3.70 -0.38 0.16", "Zn 66 (5 O, was 4 O) 3.71 -0.32 -0.12", "In 14 (5 O) 3.71 0.07 -0.12", "Zn 63 (4 O) 3.81 -0.15 0.02", "O 111 (In2Zn2) 3.82 0.38 0.34", "O 125 (InGaZn) 3.91 -0.27 -0.18", "O 117 (InGa2) 3.91 0.22 0.01"]}, "initial-state_shifts_in_r²SCAN_of_the_cell's_95_O_other_than_a_hydroxyl's": {"mean_change_from_the_perfect_film_of_the_13_within_4_Å_eV": 0.09, "greatest_eV": {"here": 0.78, "at_the_same_sites_in_the_perfect_film": 0.65}, "number_over_+0.8_eV": {"here": 0, "at_the_same_sites_in_the_perfect_film": 0}}, "rough_addition_to_the_shifts_beside_the_defect_if_it_were_alone,_with_no_background_or_free_carriers,_as_a_point_charge_in_the_film's_calculated_static_permittivity_eV": 0.21, "mean_seconds_for_one_hole_on_16_vCPUs,_with_the_last_two_starting_from_r²SCAN's_orbitals": {"the start in PBEsol": 266, "r²SCAN": 478, "LAK": 604, "HSE06": 2907}, "run_times": ["r²SCAN ground state, with core levels and field gradients, in VASP, 2 runs (168 to 169 atoms): 625 to 657 s each on 16 vCPUs (AMD EPYC, Intel Xeon).", "single points with a core hole in r²SCAN, then LAK, then HSE06, in VASP, 2 runs (169 atoms): 4,116 to 4,400 s each on 16 vCPUs (AMD EPYC, Intel Xeon).", "LAK ground state, with core levels and field gradients, in VASP (169 atoms): 890 s on 16 vCPUs (Intel Xeon).", "HSE06 ground state, with core levels and field gradients, in VASP (169 atoms): 3,863 s on 16 vCPUs (Intel Xeon)."]}